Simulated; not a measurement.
{"formula": "MgCr2O7", "space_group": "P2_1", "property": "band gap", "method": {"name": "HSE06, without phonons or spin–orbit coupling, but for the values that name the coupling", "program": "dft", "known_error": "We have no test on chromates, and in our tests on 35 oxides of other early transition metals with wide gaps, HSE06 lay 1.0 eV above the measured edge of absorption on average."}, "notes": ["The chromate ion also absorbs light below this gap, by an excitation within the ion, so the gap is no edge of absorption.", "Coordinates of k are in the reciprocal axes of the conventional cell."], "caution": "The crystal's structure or ground state is in some doubt; see the notes after the results.", "structure": {"cell": {"a": 6.669, "b": 6.744, "c": 6.56, "beta": 103.74}, "sites": [["Mg", "2a", 0.03, 0, 0.1471], ["Cr", "2a", 0.0828, 0.5017, 0.348], ["Cr", "2a", 0.4384, 0.5817, 0.7591], ["O", "2a", 0.0316, 0.6904, 0.1894], ["O", "2a", 0.0477, 0.3064, 0.1996], ["O", "2a", 0.0592, -0.0009, 0.4865], ["O", "2a", 0.2784, 0.498, 0.8899], ["O", "2a", 0.3334, 0.5097, 0.4933], ["O", "2a", 0.3317, 0.9881, 0.1596], ["O", "2a", 0.4433, 0.8135, 0.7668]], "relaxed_in": "r²SCAN", "starting_structure": "a calculated one from the Alexandria database"}, "values": {"band_gap_eV": 3.67, "gap_type": "indirect, but nearly direct", "valence_top_at": "Γ", "conduction_bottom_at": "zone-boundary point k = (0, 0, 0.5)", "least_direct_gap_eV": 3.69, "least_direct_gap_at": "zone-boundary point k = (0, 0, 0.5)", "band_gap_with_spin_orbit_eV": 3.67}, "ground_state": {"method": "r²SCAN", "program": "dft", "energy_above_hull_meV_per_atom": 54, "band_gap_eV": 2.51, "magnetic_order": "none"}, "notes_on_the_results": {"notes": ["Spin–orbit coupling doesn't change the gap in r²SCAN on this structure, and so is taken not to change HSE06's.", "The remaining notes are on the crystal's structure and ground state.", "The crystal's relaxation moved far from the starting structure.", "The crystal lies 54 meV per atom above another structure of this formula, one from our own calculations in space group R-3."]}, "run_times": {"this_property": ["HSE06 single point with band energies (20 atoms, 36 k-points, bands at 6 k-points): 44 s on 16 vCPUs (AMD EPYC).", "r²SCAN+SOC single point with band energies (20 atoms, 36 k-points, with a search for the band edges over many further k-points): 76 s on 16 vCPUs (AMD EPYC).", "Together these used 32 vCPU-minutes.", "Of these, the runs added for a study of the band edges with spin–orbit coupling (methods run: r²SCAN+SOC) used 20 vCPU-minutes.", "A calculation may also rest on runs that weren't added for it."]}}